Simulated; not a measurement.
{"formula": "Ca2HgCl6", "space_group": "C2/m", "property": "orbital make-up of the electronic states", "method": {"name": "r²SCAN+rVV10, with Löwdin's projections of the states", "program": "our DFT code", "known_error": "In our tests on 61 crystals, our DFT code and VASP agreed within 0.05 eV on a centre and 1 point on a share nine times in ten, but another choice of orbitals often changes a share by 10 to 60% of itself, and typically moves a centre by 0.1 eV, or by 0.3 for an early metal's d and 0.7 for a metal's p."}, "notes": ["Our DFT code projects the states on free atoms' orbitals, made orthogonal by Löwdin's method, and our own script averages over energy, so counts and shares are approximate.", "A shell's centre is the mean energy of the middle 80% of its filled states, over all its element's atoms, and its marks are the means around their 10% and 90% points. Its count includes its share of the bonds, so a formally empty shell has one too.", "Energies are from the valence-band top, and states are counted down to −17 eV. A shell may have gaps between its marks, so its centre is a mean and needn't be a level. Weight in a distant band can pull a mark far out, and the centre too.", "The shares of the highest filled and the lowest empty state are means over any states that are degenerate with them. Those within 0.3 eV can differ, since a flatter band nearby can outweigh that state.", "The empty d shell of Ca is projected on for the shares, and not for the counts.", "The d shell of Ca is wide enough to take in part of the neighbours' states, so its weight in the filled states can be too high.", "These states are calculated without spin–orbit coupling, which would split Hg 5d.", "The remaining notes are on the crystal's structure and ground state.", "The gap of a halide in r²SCAN+rVV10 is typically 25 to 35% too narrow, by our tests."], "caution": "Some of these results are doubtful; see the notes after them.", "structure": {"cell": {"a": 13.432, "b": 4.024, "c": 9.057, "beta": 99.52}, "sites": [["Ca", "4i", 0.3348, 0, 0.6709], ["Hg", "2a", 0, 0, 0], ["Cl", "4i", 0.0254, 0, 0.3005], ["Cl", "4i", 0.3038, 0, 0.3644], ["Cl", "4i", 0.3635, 0, 0.9781]], "relaxed_in": "r²SCAN+rVV10", "starting_structure": "a calculated one from the Alexandria database"}, "values": {"filled_shells": {"Hg 5d": {"electrons_per_atom": 10.0, "centre_eV": -5.04, "lower_mark_eV": -5.4, "upper_mark_eV": -3.3}, "Cl 3p": {"electrons_per_atom": 5.7, "centre_eV": -1.54, "lower_mark_eV": -2.8, "upper_mark_eV": -0.5}}, "shares_within_0.3_eV_of_the_valence_band_top_percent": {"Cl 3p": 86, "Hg 5d": 12, "Ca 3d": 1, "the rest": 1}, "shares_within_0.3_eV_of_the_conduction_band_bottom_percent": {"Cl 3p": 29, "Ca 3d": 2, "the rest": 68}, "shares_of_the_highest_filled_state_percent": {"Cl 3p": 87, "Hg 5d": 12}, "shares_of_the_lowest_empty_state_percent": {"Cl 3p": 26, "Ca 3d": 3, "the rest": 71}}, "ground_state": {"method": "r²SCAN+rVV10", "program": "our DFT code", "energy_above_hull_meV_per_atom": 41, "magnetic_order": "none"}, "notes_on_the_results": {"notes": ["The rest of the states lies in shells that aren't named, such as most elements' outer s, or in no orbital, as between the atoms. At the conduction-band bottom it is so large that the named shells are a poor description. Most metals' empty p shells aren't projected on, so their neighbours' counts and shares take in part of that weight.", "The remaining notes are on the crystal's structure and ground state.", "Started from a learned potential's guess instead, DFT relaxes the crystal into another form, with space group C2/m and 26.67 Å³ per atom, which is 3 meV per atom lower."]}, "run_times": {"this_property": ["Our DFT code, r²SCAN+rVV10 single point with density of states, 2 runs (9 atoms, 147 k-points, 1,575-point k-mesh for the density of states): 29 to 45 s each on 16 vCPUs (Intel Xeon).", "Of these, the runs added for the analysis of the shells (methods run: r²SCAN+rVV10) used 12 vCPU-minutes.", "Of these, the runs added for the analysis of the band edges (methods run: r²SCAN+rVV10) used 7.7 vCPU-minutes.", "A calculation may also rest on runs that weren't added for it."]}}